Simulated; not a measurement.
{"formula": "Ca6Ga2Ge", "space_group": "Immm", "property": "plasma frequency and Fermi velocity", "method": {"name": "r²SCAN", "program": "The DFT code and BoltzTraP2 26.3.1", "known_error": "In our tests on 28 metals, its plasma frequencies missed the measured ones by 13% in the median and were mostly too high, most of all in the magnets Fe and FeSn, at 1.7 and 2.6 times the measured."}, "notes": ["BoltzTraP2 interpolated the bands from 340 irreducible k-points. The sums over the Fermi surface are at 300 K, without spin–orbit coupling. The plasma frequency is Drude's, unscreened. All electrons are taken to have one mean free path λ, which isn't calculated. Correlations that make electrons heavier are left out.", "These are the figures of the magnetic order that is given, and can change much with that order."], "values": {"plasma_frequency_eV": 1.78, "rms_fermi_velocity_1e5_m_per_s": 2.91, "resistivity_times_mean_free_path_1e-16_ohm_m2": 52.3, "lowest_plasma_frequency_eV": 0.87, "highest_plasma_frequency_eV": 2.59, "resistivity_times_mean_free_path_along_best_axis_1e-16_ohm_m2": 30.6, "resistivity_times_mean_free_path_along_worst_axis_1e-16_ohm_m2": 148}, "structure": {"cell": {"a": 9.883, "b": 10.05, "c": 10.805}, "sites": [["Ca", "8l", 0, 0.3082, 0.2528], ["Ca", "8m", 0.1911, 0, 0.1623], ["Ca", "8n", 0.2667, 0.3258, 0], ["Ga", "4g", 0, 0.1706, 0], ["Ga", "4i", 0, 0, 0.385], ["Ge", "2b", 0, 0.5, 0.5], ["Ge", "2d", 0.5, 0, 0.5]], "relaxed_in": "r²SCAN", "starting_structure": "a calculated one from the Alexandria database"}, "ground_state": {"method": "r²SCAN", "program": "dft", "energy_above_hull_meV_per_atom": 89, "magnetic_order": "antiferromagnetic"}, "notes_on_the_results": {"notes": ["The plasma frequency is 2.59 eV along b, 1.44 along c and 0.87 along a, with a root mean square of 1.78. On their own k-mesh, these sums have 0.43 states per eV and atom at the Fermi level.", "The resistivity times λ is 30.6 × 10⁻¹⁶ Ω m² along b, 56.0 along c and 148 along a, with a harmonic mean of 52.3.", "The remaining notes are on the crystal's structure and ground state.", "Each spin is spread over several atoms or lies between them. The spin density's absolute value adds up to 1.39 μB per formula unit, and the moments within atomic spheres, without their signs, to 0.03. The state that counts as parallel spins has a net moment of 0.90 μB per formula unit, though part of that state's own spin density is opposed, so that its absolute value adds up to 1.47. DFT often gives a metal weak moments that the real one lacks, so this one's may not be real."]}, "run_times": {"this_property": ["r²SCAN single point with band energies, 5 runs (18 atoms, 192 k-points, spin-polarised): from 74 s (bands at 57 k-points) to 3.6 min (bands at 320 k-points) on 16 vCPUs (Intel Xeon), summing to 13 min.", "BoltzTraP2, band interpolation and Boltzmann transport, 3 runs (18 atoms, 16 bands): from 5 s (57 irreducible k-points) to 10 s (340 irreducible k-points) on 16 vCPUs, summing to 20 s.", "Together these used 3.7 vCPU-hours."]}}